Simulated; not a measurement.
{"formula": "BaYAgTe3", "space_group": "C2/m", "property": "relaxed structure and formation energy", "method": {"name": "r²SCAN+rVV10", "program": "dft"}, "notes": ["A learned potential took the relaxation's first steps, and DFT finished it. No distortion of lower symmetry was looked for, except any that an order of spins or orbitals brings, so the crystal may be unstable against one.", "The values with spin–orbit coupling rest on a further run, with no atom moved. All the others leave it out.", "The hull is built from a list of measured and predicted phases of these elements, in the same method. Most of those were relaxed by a learned potential and then loosely by DFT, which in a few left the potential's cell as it was.", "In our tests the cohesive energies of 22 transition metals missed by 0.4 eV per atom on average, and a compound carries its elements' errors in proportion.", "A label such as Te1 counts that element's sites, in the structure's order.", "r²SCAN+rVV10 puts Cu's and Ag's filled d levels too high, so such a compound's gap is typically 0.6 to 1.1 eV too narrow, and can close.", "With spin–orbit coupling a gap in r²SCAN+rVV10 is usually too narrow, so it needn't be nearer the real one than the gap without."], "values": {"formation_energy_eV_per_atom": -1.432, "energy_above_hull_meV_per_atom": 62, "cohesive_energy_eV_per_atom": 4.31, "band_gap_eV": 0.81, "gap_is_direct": false, "least_direct_gap_eV": 0.92, "density_g_per_cm3": 6.0, "volume_Å3_per_atom": 33.06, "magnetic_order": "none", "formation_energy_with_spin_orbit_eV_per_atom": -1.423, "band_gap_with_spin_orbit_eV": 0.67, "least_direct_gap_with_spin_orbit_eV": 0.88, "dimensions_of_bonding": 3, "is_polar": false, "nearest_neighbours_Å": {"Ag–Te": 2.85, "Y–Te": 3.06, "Ba–Te": 3.38}, "neighbours": {"Ag": "4 Te (1 at 2.85, 1 at 2.89 and 2 at 2.94 Å) [AgTe₄, with angles of 95, 100, 107 and 123°]", "Ba": "7 Te at 3.38 to 3.60 Å", "Y": "6 Te at 3.06 to 3.15 Å [YTe₆ octahedron, angles 84 to 97°]", "Te1": "2 Ag at 2.89 Å (180° apart) and 4 Ba at 3.38 Å", "Te2": "4 Ag at 2.94 Å and 2 Y at 3.15 Å", "Te3": "3 Y (2 at 3.06 and 1 at 3.12 Å) and 2 Ba at 3.47 Å", "Te4": "1 Ag at 2.85 Å, 2 Y at 3.08 Å and 3 Ba (2 at 3.52 and 1 at 3.60 Å)"}, "shortest_distances_of_other_pairs_Å": {"Ag–Y": 3.77, "Ag–Ag": 3.79}, "lowest_mixture_of_other_formulas": [{"formula": "BaY2Te4", "space_group": "Pnma", "share_of_atoms": 0.583, "formation_energy_eV_per_atom": -1.85, "structure_is_from": "the Materials Project"}, {"formula": "BaAg2Te2", "space_group": "Pnma", "share_of_atoms": 0.417, "formation_energy_eV_per_atom": -0.917, "structure_is_from": "the Materials Project"}], "energy_above_that_mixture_meV_per_atom": 29}, "measured": ["Measured on BaYAgTe3 (Cmcm): volume 31.42 Å³/atom (diffraction)."], "structure": {"cell": {"a": 19.639, "b": 4.495, "c": 9.205, "beta": 102.44}, "sites": [["Ag", "4i", 0.0333, 0, 0.7091], ["Ba", "4i", 0.3682, 0, 0.9298], ["Y", "4i", 0.3359, 0, 0.416], ["Te", "2a", 0, 0, 0], ["Te", "2d", 0, 0.5, 0.5], ["Te", "4i", 0.1736, 0, 0.3632], ["Te", "4i", 0.1809, 0, 0.8175]], "relaxed_in": "r²SCAN+rVV10", "before_relaxation": {"source": "a calculated one from the Open Quantum Materials Database", "space_group": "C2/m", "cell": {"a": 19.778, "b": 4.517, "c": 9.294, "beta": 102.06}, "sites": [["Ag", "4i", 0.0334, 0, 0.7084], ["Ba", "4i", 0.3681, 0, 0.9267], ["Y", "4i", 0.336, 0, 0.4145], ["Te", "2a", 0, 0, 0], ["Te", "2d", 0, 0.5, 0.5], ["Te", "4i", 0.1743, 0, 0.3651], ["Te", "4i", 0.1807, 0, 0.8181]]}}, "notes_on_the_results": {"notes": ["Through its 4 Te, Ag shares edges with 1 Ag, 2 Ba and 2 Y, and corners with 5 Ag (Ag–Te–Ag 100 to 180°), 3 Ba and 2 Y. Through its 7 Te, Ba shares faces with 2 Ba, edges with 2 Ag, 3 Ba and 4 Y, and corners with 3 Ag, 2 Ba and 4 Y. Through its 6 Te, Y shares edges with 2 Ag, 4 Ba and 4 Y, and corners with 2 Ag, 4 Ba and 1 Y (Y–Te–Y 180°).", "The formation energy is relative to fcc Ag, bcc Ba, hcp Y (ferromagnetic in r²SCAN+rVV10, unlike the real metal; the moments lower that metal by about 40 meV per Y atom) and trigonal Te.", "The crystal lies 62 meV per atom above another structure of this formula, a measured one (COD 1509226) in space group Cmcm. That structure has a formation energy of −1.493 eV per atom and 32.1 Å³ per atom, and is listed with 12 atoms in its primitive cell. On its own mesh of k-points, that structure's gap is 1.0 eV in r²SCAN+rVV10.", "No moments survive from a start with parallel spins.", "The band gap is indirect, from Γ to the zone-boundary point k = (1, 0, 0). The least direct gap lies at the zone-boundary point k = (1, 0, 0). Here k is in the reciprocal axes of the conventional cell."], "on_the_method": {"known_error": "On compounds with a large volume per atom in our tests, it missed measured formation enthalpies by 0.06 eV per atom and volumes by 1.7% on average. Its competing phases and elements may have used any of our builds. Put on one zero, their energies agreed within 0.13 meV per atom in nine of ten, but about one magnetic run in fifty ended in another state."}}, "run_times": {"relaxation_and_ground_state": ["The learned potential PET-MAD, first guess at the structure, which DFT may not use (12 atoms): 15 s on 4 vCPUs (AMD EPYC).", "r²SCAN+rVV10 single point, 2 runs (12 atoms): 15 s (36 k-points) and 24 s (25 k-points, spin-polarised) on 4 vCPUs.", "r²SCAN+rVV10 single point (12 atoms, 108 k-points): 11 s on 16 vCPUs (AMD EPYC).", "r²SCAN+rVV10 relaxation (12 atoms, 25 k-points, 6 steps): 13 s on 16 vCPUs (AMD EPYC).", "r²SCAN+rVV10 single point with band energies, 2 runs (12 atoms, 80 k-points): 8 s (bands at 10 k-points) and 16 s (bands at 103 k-points) on 16 vCPUs (AMD EPYC).", "r²SCAN+rVV10+SOC single point with band energies, 2 runs (12 atoms, 36 k-points): 18 s (bands at 11 k-points) and 22 s (with a search for the band edges over many further k-points) on 16 vCPUs (AMD EPYC).", "Together these used 27 vCPU-minutes."]}}